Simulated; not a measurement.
{"property": "XPS core-level shifts at a defect", "host": "bulk 2H-MoS₂", "formula": "MoS2", "space_group": "P6_3/mmc", "defect": "N on a site of S next to O on a site of S", "symbol": "N_S–O_S(-1)", "charge": -1, "series": ["Core-level shifts of N in bulk 2H-MoS₂", "Core-level shifts of O in bulk 2H-MoS₂", "Core-level shifts of the host's atoms around a guest on a site of S next to O on a site of S in bulk 2H-MoS₂"], "method": "Every value is calculated by DFT, and not measured, in the plane-wave PAW program VASP 6.6.1. The cell has 120 sites, on the measured lattice (Physical Review B 65, 0921051, 2002), with one mean-value k-point, a cutoff of 410 eV and the PAW files Mo_sv, N, O and S_GW. The start is the lowest state of this charge in an earlier search of many sites, shapes and spins, in r²SCAN and HSE06. Its relaxation is in the meta-GGA r²SCAN, as a closed shell. That state's bonds, charges and core levels are used to choose at most three atoms, within 5.5 Å of the defect. On that structure, r²SCAN, the screened hybrid HSE06 and the GGA PBEsol give each one's binding energy as the difference of two total energies (ΔSCF), without and with a whole core hole. Its electron leaves the cell, the valence electrons relax, and the atoms and the other core electrons are held. The hole has no spin, and there is no spin–orbit coupling. Such an energy holds a constant of the PAW file, so only its shift is given, from a reference in the same supercell. Our own code aligns each cell with the perfect one by its far atoms' core levels, and takes out the potential of a charged defect's images, as Kumagai and Oba's point charges (Phys. Rev. B 89, 195205) in the crystal's calculated static permittivity. Bader charges are from critic2, with the smooth valence density summed in the whole density's basins, so they can differ from all-electron ones. The warm-ups start from neutral atoms' density, which in a charged cell draws a harmless warning from VASP's mixer (BRMIX).", "definitions": "A positive shift is to a higher binding energy. It's that between two peaks of one sample, with one Fermi level, in the limit of few defects. A defect that moves the Fermi level also moves all the peaks together, which isn't counted. A charged defect's own potential is counted, with no screening by free carriers or by a nearby defect of the other sign. The initial-state part is from the Kohn–Sham core level in the ground state, and the screening part is the rest, which is negative where the electrons screen the hole better than at the reference. The final state is the one that an SCF with a closed shell reached, and there are no satellites, widths or intensities. Few atoms lie beside a dilute defect, so a shift doesn't show that its peak could be seen. A small v is a vacancy.", "lab_check": "This method missed its lab check, whose mark was a mean miss of 25%. On 36 shifts of a host's atom with one or two known bonds changed, r²SCAN's mean miss was 0.63 eV, or 56% of the measured shifts' mean size (59% in HSE06 and 52% in PBEsol). Of the 34 that were measured at 0.3 eV or more, it gave 33 the right sign and 1 almost no shift, but it gave the smaller shift of Si–H in silicon the wrong sign. All are lines of O, C, Si, Ge or As, so no metal's line was checked, and none was measured at a lone defect in a bulk crystal. They are of the same bond at a surface, at an interface or in a film, where its strain, screening and charge differ. Our shift was too large in 13 of the 14 where our defect was charged (mostly O–H), and too small in 15 of the 22 where it was neutral. On 6 shifts between two forms of a guest, mostly in heavily doped or implanted samples, r²SCAN's mean miss was 2.55 eV (89%), with every sign right. Most of that miss is from two shifts in SiO₂ between forms of opposite charge, which it made about 2.5 times too large.", "known_error": "In our tests in r²SCAN, a cell about twice as large moved 35 shifts at 16 charged defects by a mean 0.02 eV (1.5% of their mean size) and at most 0.08, and 12 shifts at 6 neutral ones by a mean 0.04 eV (6%) and at most 0.15, at a deep defect in silicon. A cutoff of 600 eV with harder PAW files for the light elements moved 20 shifts by a mean 0.01 eV (0.7%). Like atoms' core levels in the perfect cells differ by up to 0.04 eV, and mostly by under 0.01, so a shift of under 0.1 eV means little. Searching 61 defects again, with three times the random moves, found a lower state at 7 of their 183 stable charges (4%).", "notes": ["In our test on one pair of gas molecules, the frozen core of this PAW file for Mo made the Mo 3d shift 7% larger than all-electron ΔSCF's in PySCF."], "lines": [{"line": "N 1s", "atom": "N1", "which": "the defect's own N", "neighbours_in_r²SCAN": "3 Mo at 2.02 Å and 1 O at 2.39 Å", "Bader_charge_in_r²SCAN_e": -1.1, "against": "the line of N_S(-1) in the same crystal", "shift_eV": {"r²SCAN": -0.07, "HSE06": -0.05, "PBEsol": -0.07}, "agreement_between_methods": "The three methods agree that it's within 0.1 eV of zero. They span 0.02 eV.", "parts_in_r²SCAN_eV": {"initial_state": -0.11, "screening": 0.04}, "alignment_and_images_included_in_r²SCAN_eV": -0.07, "reference_sites_in_r²SCAN": [{"neighbours": "3 Mo at 2.02 Å", "Bader_charge_e": -1.12}]}, {"line": "O 1s", "atom": "O2", "which": "the defect's own O", "neighbours_in_r²SCAN": "3 Mo at 2.08 Å and 1 N at 2.39 Å", "Bader_charge_in_r²SCAN_e": -1.02, "against": "the line of O_S(0) in the same crystal", "shift_eV": {"r²SCAN": -0.69, "HSE06": -0.69, "PBEsol": -0.68}, "agreement_between_methods": "The three methods agree on the sign. They span 0.01 eV, or 1% of their mean size.", "parts_in_r²SCAN_eV": {"initial_state": -0.67, "screening": -0.02}, "alignment_and_images_included_in_r²SCAN_eV": -0.33, "reference_sites_in_r²SCAN": [{"neighbours": "3 Mo at 2.06 to 2.07 Å", "Bader_charge_e": -1.03}]}, {"line": "Mo 3d", "atom": "Mo3", "which": "the Mo whose bonds the defect changes most, or one of several such, which is on or near a site of its own, 2.0 Å from the nearest part of the defect", "neighbours_in_r²SCAN": "1 N at 2.02 Å, 1 O at 2.08 Å and 4 S at 2.41 to 2.42 Å", "Bader_charge_in_r²SCAN_e": 1.5, "against": "the line of Mo in the perfect crystal", "shift_eV": {"r²SCAN": -0.2, "HSE06": -0.18, "PBEsol": -0.2}, "agreement_between_methods": "The three methods agree on the sign. They span 0.02 eV, or 10% of their mean size.", "parts_in_r²SCAN_eV": {"initial_state": -0.24, "screening": 0.04}, "alignment_and_images_included_in_r²SCAN_eV": -0.39, "reference_sites_in_r²SCAN": [{"neighbours": "6 S at 2.40 Å", "Bader_charge_e": 1.26}]}], "structure_in_r²SCAN": {"shape": "One N lies 0.40 Å from a 3-fold site of S, with 3 Mo at 2.02 Å and 1 O at 2.39 Å. One O lies 0.31 Å from a 3-fold site of S, with 3 Mo at 2.08 Å and 1 N at 2.39 Å. Those two atoms are 2.39 Å apart.", "largest_force_eV_per_Å": 0.02, "triplet_above_the_closed_shell_at_this_structure_and_k_point_eV": 1.18, "nearest_and_most_shifted_atoms": {"columns": "atom, x, y and z (Å from the defect's middle), Bader charge (e), and initial-state shift (eV; Mo 3d, N 1s, O 1s and S 2p) from its own site in the perfect crystal, or for one of the defect's own atoms from its reference", "rows": ["N1 0.000 0.000 -1.195 -1.10 -0.11", "O2 0.000 0.000 1.195 -1.02 -0.67", "Mo3 0.000 -1.663 -0.051 +1.50 -0.24", "Mo4 -1.441 0.831 -0.050 +1.50 -0.24", "Mo5 1.442 0.830 -0.050 +1.50 -0.24", "S6 1.555 2.681 1.502 -0.65 -0.46", "S7 -1.554 2.683 1.501 -0.65 -0.46", "S8 -1.548 -2.687 1.500 -0.65 -0.47", "S9 1.548 -2.688 1.500 -0.65 -0.47", "S10 -3.107 0.004 1.500 -0.65 -0.47", "S11 3.107 0.003 1.500 -0.65 -0.47", "S12 -1.563 2.678 -1.598 -0.65 -0.45", "S13 1.565 2.677 -1.598 -0.65 -0.44", "S14 -1.538 -2.693 -1.599 -0.65 -0.46", "S15 1.539 -2.694 -1.598 -0.65 -0.45", "S16 -3.107 0.015 -1.598 -0.65 -0.45"]}, "references": {"N_S(-1)": "One N lies 0.54 Å from a 3-fold site of S, with 3 Mo at 2.02 Å.", "O_S(0)": "One O lies 0.50 Å from a 3-fold site of S, with 3 Mo at 2.06 to 2.07 Å."}, "primitive_cell_Å": ["3.1690 0.0000 0.0000", "-1.5845 2.7444 0.0000", "0.0000 0.0000 12.3240"], "supercell_matrix": [[4, 0, 0], [0, -1, -1], [3, 5, 0]], "nearest_image_Å": 12.7}, "run_times": ["r²SCAN relaxation in VASP, with core levels and a triplet's single point, 3 runs (120 atoms): 518 to 1,067 s each on 16 vCPUs (AMD EPYC, Intel Xeon).", "r²SCAN relaxation of the perfect cell in VASP, with core levels (120 atoms): 295 s on 16 vCPUs (AMD EPYC).", "r²SCAN single point in VASP, and its Bader charges in critic2, 4 runs (120 atoms): 214 to 639 s each on 16 vCPUs (AMD EPYC, Intel Xeon).", "r²SCAN single points without a core hole and with each, in VASP, from a semilocal warm-up, 5 runs (120 atoms): 392 to 836 s each on 16 vCPUs (AMD EPYC, Intel Xeon).", "HSE06 single point without a core hole, in VASP, from a semilocal warm-up, 4 runs (120 atoms): 1,136 to 1,573 s each on 16 vCPUs (AMD EPYC).", "HSE06 single point with a core hole, in VASP, from a semilocal warm-up, 7 runs (120 atoms): 1,043 to 1,817 s each on 16 vCPUs (AMD EPYC, Intel Xeon).", "PBEsol single points without a core hole and with each, in VASP, from a semilocal warm-up, 5 runs (120 atoms): 191 to 559 s each on 16 vCPUs (AMD EPYC, Intel Xeon).", "PBEsol single point without a core hole, in VASP, from a semilocal warm-up (120 atoms): 118 s on 16 vCPUs (AMD EPYC)."]}